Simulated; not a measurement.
{"formula": "NaCuI2Br6", "space_group": "P-1", "property": "refractive index and optical absorption", "method": {"name": "r²SCAN+rVV10 by independent particles, moved to HSE06's gap, without excitons, local fields, phonons or spin–orbit coupling", "program": "dft", "known_error": "In our tests on 54 crystals with direct gaps over 1.2 eV, it missed the refractive index measured below the gap by 3% on average, while Abbe numbers were about a quarter too high, and absorption near the edge was often only half the measured."}, "notes": ["The onsets share the error of HSE06's gap. In our tests on 80 compounds of Cu or Ag, HSE06 missed the measured gap by 0.35 eV on average, and was usually too narrow.", "Coordinates of k are in the reciprocal axes of the conventional cell.", "The remaining notes are on the crystal's structure and ground state.", "r²SCAN+rVV10 puts Cu's and Ag's filled d levels too high, so such a compound's gap is typically 1 to 2 eV too narrow, and can close.", "With spin–orbit coupling a gap in r²SCAN+rVV10 is usually too narrow, so it needn't be nearer the real one than the gap without."], "caution": "Some of these results are doubtful; see the notes after them.", "values": {"refractive_index_at_long_wavelengths": 3.52, "electronic_permittivity": 12.4, "refractive_index_at_589_nm": 2.03, "refractive_index_at_589_nm_by_polarisation": {"at 23° from b": 1.73, "at 55° from c": 1.71, "at 34° from a": 2.6}, "birefringence_at_long_wavelengths": 2.872, "birefringence_at_589_nm": 0.887, "abbe_number": null, "onset_of_direct_absorption_at_1_per_μm_eV": 0.57, "onset_above_band_gap_eV": 0.09, "onset_of_direct_absorption_at_10_per_μm_eV": 0.82, "direct_absorption_at_589_nm_per_μm": 16, "efficiency_of_an_ideal_solar_cell_0.5_μm_thick_by_direct_absorption_percent": 13.1}, "structure": {"cell": {"a": 6.196, "b": 7.287, "c": 8.117, "alpha": 104.32, "beta": 111.33, "gamma": 102.51}, "sites": [["Na", "1a", 0, 0, 0], ["Cu", "1g", 0, 0.5, 0.5], ["I", "2i", 0.3273, 0.7387, 0.1654], ["Br", "2i", 0.125, 0.7831, 0.4177], ["Br", "2i", 0.1926, 0.3135, 0.3647], ["Br", "2i", 0.498, 0.2745, 0.0883]], "relaxed_in": "r²SCAN+rVV10", "starting_structure": "a calculated one from the Alexandria database"}, "ground_state": {"method": "r²SCAN+rVV10", "program": "dft", "energy_above_hull_meV_per_atom": 75, "magnetic_order": "none"}, "notes_on_the_results": {"notes": ["Every transition is moved up by 0.42 eV, which makes the least direct gap 0.57 eV, as in HSE06. The band gap in HSE06 is 0.48 eV, and without phonons nothing is absorbed between the two.", "The transition across r²SCAN+rVV10's least direct gap, at a point near k = (0.19, 0.33, 0.04), is weak: its Kane energy 2|p|²/m is 0.06 eV, as a mean over polarisations. No transition at that point up to 3.0 eV higher has a mean Kane energy of 1 eV.", "Some polarisation reaches 1 per μm at 0.57 eV, and at 0.75 eV all of them do, a spread of 0.18 eV. The first polarisation lies at 45° from b and the last at 45° from a, 84° apart.", "Up to 8 eV, the mean ε₂, smoothed by 0.1 eV, has peaks of 13 at 1.0 eV and 9.3 at 3.4 eV.", "Light of 589 nm lies above the direct gap, so the index there is the real part of a complex one, which we haven't tested and which can change fast with the wavelength. The mean index rises by 0.3517 from 656 to 486 nm, for an Abbe number of 2.9, which doesn't count, since the crystal absorbs at or near those wavelengths.", "Sunlight (AM1.5G) offers 66.8 mA/cm² above the band gap of 0.48 eV, of which a film 500 nm thick on a mirror, with no reflection at its front, absorbs 63.7 by direct transitions. With only the radiative loss of a perfect absorber with that gap, a film's efficiency would be 13.1%. That is as uncertain as the absorption near the edge.", "The shift exceeds the gap that it corrects, so the strength of the absorption near the edge is uncertain. Local fields, which are strong in a molecule or a molecular ion, would lower the index most along its bonds, and can halve the birefringence. If p, d or f levels of I form a band edge, spin–orbit coupling mixes them, which can brighten a weak or forbidden transition, though not one that parity forbids, and can shrink the spread between polarisations.", "Where absorption is strong near so narrow a direct gap, a small error in that gap changes the index greatly, even at long wavelengths. So the index, the permittivity and any birefringence may be far off.", "Spin–orbit coupling, which is left out, narrows the band gap by 0.12 eV, but hardly changes the least direct one.", "The remaining notes are on the crystal's structure and ground state.", "The crystal's relaxation began in space group P1 with 10 atoms in the primitive cell, and ended within 0.03 Å of the higher symmetry of space group P-1.", "Spin–orbit coupling takes the ground state's density of states at the Fermi level from 0.00 to 0.22 per eV per atom."]}, "run_times": {"this_property": ["HSE06 single point with band energies, 3 runs (10 atoms, 60 k-points): from 18 s (bands at 10 k-points) to 23 s (bands at 15 k-points) on 32 vCPUs (AMD EPYC), summing to 64 s.", "HSE06 single point (10 atoms, 60 k-points): 11 s on 32 vCPUs (AMD EPYC).", "r²SCAN+rVV10 single point with independent-particle optics (10 atoms, 120 k-points, 107 bands, k·p interpolation between the k-points): 45 s on 16 vCPUs (AMD EPYC).", "r²SCAN+rVV10 single point with independent-particle optics (10 atoms, 120 k-points, 1 k-point for the optics, 14 empty bands): 43 s on 16 vCPUs (Intel Xeon).", "Together these used 63 vCPU-minutes."]}}